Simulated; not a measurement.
{"formula": "ScMg2Rh", "space_group": "P4mm", "property": "Bader charges", "method": {"name": "r²SCAN, with Bader's analysis of the density", "program": "our DFT code", "known_error": "In our tests on over 100 crystals, our DFT code's and VASP's mean charges of an element differed by 0.01 e in the median, and by about 0.3 e at most, in perchlorates, where our DFT code's match a calculation with all the electrons."}, "notes": ["Sites are numbered by element in the order of the structure's list, and are given only where an element's atoms differ by 0.05 e or more.", "A Bader charge is not an oxidation state: in a salt it's usually smaller, and in an alloy it also counts how the atoms share the space.", "Our own script averages the atoms' charges, and gives any maximum of the density on a bond between two like atoms of a non-metal or metalloid to those atoms.", "Electrons between the atoms, as in an electride, count as an atom's unless the density has a maximum there."], "values": {"mean_charges_e": {"Sc": 1.39, "Mg": 0.59, "Rh": -2.56}, "charges_of_unlike_sites_e": {"Mg1": 1.4, "Mg2": -0.23}, "mean_basin_volumes_Å3": {"Sc": 12.7, "Mg": 16.2, "Rh": 32.8}}, "structure": {"cell": {"a": 3.198, "c": 7.609}, "sites": [["Sc", "1a", 0, 0, 0], ["Mg", "1a", 0, 0, 0.3987], ["Mg", "1b", 0.5, 0.5, 0.6837], ["Rh", "1b", 0.5, 0.5, 0.1931]], "relaxed_in": "r²SCAN", "starting_structure": "a calculated one from the Alexandria database"}, "ground_state": {"method": "r²SCAN", "program": "our DFT code", "energy_above_hull_meV_per_atom": 67, "magnetic_order": "none"}, "run_times": {"this_property": ["Our DFT code, r²SCAN single point with Bader charges (4 atoms, 2,700 k-points): 30 s on 4 vCPUs (Intel Xeon)."]}}